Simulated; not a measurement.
{"step": "cyclo[CCCH(O)CHCHCH]* → CCHCHCHCH(C)O*", "face": "Ru(10-15)", "about": "Part of a network of reactions for the thermal atomic layer deposition of Ru on itself. The slab was cut from the crystal at rev-vdW-DF2's lattice (a = 2.711, c = 4.276 Å), and is 7.2 Å thick, with its lowest 50% of atoms held. It has narrow (0001) terraces, between steps of both close-packed sorts. In rev-vdW-DF2's tests of this slab with Cl, CO and an adatom, a finer k-mesh than the energies' moved an energy of adsorption by up to 0.01 eV (0.6%), a wider cell (where the site was the same) by 0.01 eV (0.6%), and more held layers by 0.13 eV (7.0%), where the percentages are of those energies' mean size.", "method": "Plane-wave PAW DFT in our DFT code. rev-vdW-DF2 made the structures and vibrations, from starts that learned potentials proposed, and r²SCAN+rVV10, optB88-vdW and RPBE are single points on those structures. optB88-vdW is close kin to rev-vdW-DF2, so their agreement shows little, and RPBE has no dispersion, so it binds large fragments too weakly. A star marks what is adsorbed. Each fragment is alone in its cell on a clean face, where a film that grows is crowded and rough. Energies are electronic, with no zero-point energy unless they say so. The slab is Ru80, with its lowest 40 atoms held, in a cell of 1.35 nm² by 22.5 Å, with a dipole correction. Its k-mesh is 2×2 shifted for structures and 3×3 for energies, which are extrapolated from a Gaussian smearing of 0.2 eV. Each energy had a search for lower electronic states. rev-vdW-DF2's also tested for a magnet, and the other methods have spin only where it found one. Wavenumbers are with the slab held still, so by the reduced mass the stretch of a bond to one of its atoms is too low, by up to about half where that atom is much the lighter. Reactants and products are each at their lowest found, and apart, from runs that aren't among those timed here. Atoms count as bonded within 1.22 times the sum of their covalent radii plus 0.1 Å, and hollows of different stacking aren't told apart.", "search": "The learned potential PET-MAD began 18 scans and 40 guesses with the bonds half made, and refined the lowest, which it also tried at 24 other places. Another learned potential climbed from 32 copies of the lowest tops. DFT tried 1 of the lowest paths, and a lower one may exist. Moves between sites and conformers are taken to be faster than the step. One calculator jumped between all these structures, which is the likely cause of any warning on its trajectory's energy.", "known_errors": ["Against 15 barriers of small molecules on Ru, Rh, Ir and NiAl, derived from measurements (three are those of functionals that match molecular beams, one of them RPBE), the mean absolute error was 0.41 eV (46% of the mean size) in rev-vdW-DF2, 0.50 (55%) in r²SCAN+rVV10, 0.35 (39%) in optB88-vdW and 0.16 (18%) in RPBE. On average rev-vdW-DF2 put the 7 from the gas 0.56 eV (77%) too low, the 5 splittings on the surface 0.29 eV (31%) too low and the 3 recombinations 0.28 eV (22%) too high. In rev-vdW-DF2, 29 differences between them of over 0.2 eV (0.87 on average) were 58% off, and 86% had the right sign. So rev-vdW-DF2 missed our pass mark (0.2 eV and 25%, with differences under 50% off and 85% right in sign). RPBE met it. Trends between faces are barely tested. No measured case had a halogen, a precursor or a large ligand, or was on Mo or a silicide.", "A random 162 steps were searched again on PET-MAD alone, about three times as hard and from another seed. In rev-vdW-DF2 its top was over 0.1 eV lower (about 14% of a typical barrier) in 24, and that much higher in 11. Only 10 of the lower ones were converged saddles that lead to the products, and those were at most 0.5 eV lower.", "As a test of the program alone, VASP made r²SCAN+rVV10 single points on the same structures for 1099 steps of smaller fragments without spin. Its barriers differed from our DFT code's by a mean 0.004 eV (0.6% of their mean size), and by at most 0.03."], "outcome": "The top is a saddle that was converged on DFT's forces, with a negative curvature along its mode. DFT relaxations from its two sides gave the structures before and after it. Those could stop at 0.05 eV/Å, so either may be a shelf and no true minimum.", "top_above_the_reactants_eV": {"rev-vdW-DF2": 0.67, "r²SCAN+rVV10": 0.68, "optB88-vdW": 0.71, "RPBE": 0.67, "range": "0.04 eV, 6% of their mean size (0.04 eV without RPBE)"}, "reaction_energy_eV": {"rev-vdW-DF2": -0.41, "r²SCAN+rVV10": -0.45, "optB88-vdW": -0.39, "RPBE": -0.52, "range": "0.13 eV, 29% of their mean size (0.06 eV without RPBE)", "signs": "agree"}, "rates": {"about": "By transition-state theory, at kT/h over the highest in free energy of the top and the two sides, with no tunnelling, diffusion or count of equivalent paths. Where two fragments meet, a constant is per site, and is to be multiplied by both coverages. The adsorbate's atoms vibrate harmonically on a rigid slab, with imaginary modes and those under 50 cm⁻¹ raised to that, which understates the entropy of what is loosely bound.", "°C": [200, 300, 400], "forward": {"rev-vdW-DF2_zero_point_change_to_the_top_eV": -0.06, "rev-vdW-DF2_prefactor_over_the_top_at_300_°C_per_s": "7.1e+12", "log10_rate_constant_per_s": {"rev-vdW-DF2": [6.3, 7.5, 8.3], "r²SCAN+rVV10": [6.1, 7.3, 8.2], "optB88-vdW": [5.9, 7.1, 8.0], "RPBE": [6.2, 7.4, 8.3], "range": [0.4, 0.4, 0.3], "range_without_RPBE": [0.4, 0.4, 0.3]}}, "backward": {"rev-vdW-DF2_zero_point_change_to_the_top_eV": -0.03, "rev-vdW-DF2_prefactor_over_the_top_at_300_°C_per_s": "8.2e+12", "log10_rate_constant_per_s": {"rev-vdW-DF2": [1.7, 3.7, 5.1], "r²SCAN+rVV10": [1.1, 3.2, 4.7], "optB88-vdW": [1.5, 3.5, 4.9], "RPBE": [0.5, 2.7, 4.2], "range": [1.2, 1.0, 0.9], "range_without_RPBE": [0.6, 0.5, 0.4]}}}, "in_rev-vdW-DF2": {"apart": {"cyclo[CCCH(O)CHCHCH]*": "O to 2 Ru; C to 2 Ru (×2); C to 1 Ru (×3)", "CCHCHCHCH(C)O*": "C to 3 Ru (×2); C to 1 Ru (×3); O to 1 Ru"}, "along_the_path": {"before": {"eV_against_the_top_on_the_structures_mesh": -0.67, "parting_C4–C5_Å": 1.43, "bonded": "O to 2 Ru; C to 2 Ru (×2); C to 1 Ru (×3)"}, "top": {"eV_against_the_top_on_the_structures_mesh": 0.0, "parting_C4–C5_Å": 2.0, "bonded": "O to 2 Ru; C to 2 Ru; C to 3 Ru; C to 1 Ru (×3)"}, "after": {"eV_against_the_top_on_the_structures_mesh": -1.06, "parting_C4–C5_Å": 2.88, "bonded": "O to 1 Ru; C to 3 Ru (×2); C to 1 Ru (×3)"}}, "at_the_top": {"bonds_to_the_slab_Å": {"O1–Ru(s)": [2.07, 2.22], "C4–Ru(s)": [1.96, 2.0], "C5–Ru(s)": [2.02, 2.1, 2.1], "C6–Ru(s)": [2.28], "C8–Ru(s)": [2.37], "C10–Ru(s)": [2.12]}, "own_bonds_Å": {"O1–C2": 1.47, "C2–C4": 1.51, "C5–C6": 1.45, "C6–C8": 1.44, "C2–C10": 1.52, "C8–C10": 1.44}, "bader_charge_e": -1.48, "bader_charges_e": {"O1": -0.92, "C2": 0.46, "C4": -0.38, "C5": -0.46, "C6": -0.1, "C8": -0.12, "C10": -0.14}, "work_function_eV": {"clean": 4.87, "with_it": 4.47}, "d_band_centre_of_the_bonded_atoms_when_clean_eV": -1.45, "largest_move_of_a_slab_atom_Å": 0.18, "wavenumbers_cm-1": "335i 142 210 254 285 347 369 405 445 452 465 502 536 648 730 765 788 807 867 924 967 1059 1108 1145 1205 1223 1299 1333 1371 2883 3000 3014 3048", "structure_Å": "O1 0.00 0.00 0.76; C2 -0.22 -1.33 1.35; H3 -0.82 -1.15 2.26; C4 -1.01 -2.05 0.29; C5 -0.40 -3.95 0.08; C6 0.52 -4.35 1.13; H7 0.26 -5.26 1.70; C8 1.36 -3.36 1.76; H9 2.05 -3.71 2.54; C10 1.13 -1.94 1.68; H11 1.69 -1.35 2.41; Ru(s) -0.50 0.21 -1.39; Ru(s) 1.80 0.44 -0.15; Ru(s) -0.12 -2.53 -1.45; Ru(s) -2.61 -1.42 -0.66; Ru(s) 0.12 -5.24 -1.50; Ru(s) -2.30 -4.09 -0.59; Ru(s) 2.37 -4.91 -0.09; Ru(s) 2.25 -2.20 -0.11"}}, "run_times": ["a search for a fragment's poses with the learned potential PET-MAD (91 atoms): 605 s on 16 vCPUs (AMD EPYC).", "a search for a step's saddles with the learned potential PET-MAD (91 atoms): 533 s on 16 vCPUs (AMD EPYC).", "rev-vdW-DF2 search for a saddle and its ends in our DFT code, with the learned potential PET-MAD choosing the steps (91 atoms): 1,253 s on 16 vCPUs (Intel Xeon).", "rev-vdW-DF2 relaxation of a slab in our DFT code (80 atoms): 45 s on 16 vCPUs (AMD EPYC).", "rev-vdW-DF2 single point on a slab in our DFT code, with a search for lower electronic states, 3 runs (80 to 91 atoms): 29 to 743 s each on 16 vCPUs (AMD EPYC, Intel Xeon).", "r²SCAN+rVV10 single point on a slab in our DFT code, with a search for lower electronic states, 2 runs (80 to 91 atoms): 156 to 215 s each on 16 vCPUs (AMD EPYC).", "optB88-vdW single point on a slab in our DFT code, with a search for lower electronic states, 2 runs (80 to 91 atoms): 54 to 66 s each on 16 vCPUs (AMD EPYC).", "RPBE single point on a slab in our DFT code, with a search for lower electronic states, 2 runs (80 to 91 atoms): 37 to 49 s each on 16 vCPUs (AMD EPYC).", "searches for saddles and their ends with a learned potential, and not DFT (91 atoms): 17 s on one shared H100.", "rev-vdW-DF2 force constants of an adsorbate by finite differences in our DFT code, 2 runs (91 atoms): 743 to 1,349 s each on 16 vCPUs (AMD EPYC, Intel Xeon)."]}